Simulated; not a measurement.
{"formula": "Cs2CdSn3Se8", "space_group": "P2_12_12_1", "property": "point defect", "of": {"defect": "Sb on Sn's site", "site": ["Sn", "4a", 0.2341, 0.4258, 0.9847]}, "method": {"name": "HSE06 supercell at one k-point, with the atoms held where r²SCAN+rVV10 left them after a search in PBEsol, and corrected for its size", "program": "VASP 6.6.1, with our DFT code for the band gap and the permittivities, and pydefect 0.10.1 for the correction"}, "notes": ["Charges from +1 to −1 were calculated, in a supercell of 112 atoms whose images lie 15.0 Å apart. There, at one mean-value k-point, away from Γ, VASP relaxed 13 defect structures with PBEsol, and then, with r²SCAN+rVV10, the best at each charge that the defect held. A relaxation stops, often at its first step in the second functional, once it is predicted to gain under 4 meV more in the first or 8 meV in the second, and that gain is counted. One that runs out of steps may have up to 50 meV left. The size correction (after Kumagai and Oba) uses a static permittivity taken as 7.8 to 11.7 by axis. In our DFT code's perturbation theory with r²SCAN a polar vibration is too near zero in frequency to fix the permittivity, and that vibration is taken as real and very soft. Of three sites it is on the one that is lowest at a charge of +1, by 0.08 and 0.11 eV in PBEsol. Its other charges were started only there, and on another site its levels may differ.", "Only the nearest neighbours are listed, so longer bonds may be left out.", "The remaining notes are on the crystal's structure and ground state.", "The gap in r²SCAN+rVV10 is typically 20 to 30% too narrow, by our tests."], "caution": "Some of these results are doubtful; see the notes after them.", "values": {"host_band_gap_eV": 2.02, "stable_charges": null, "transition_levels": [{"charges": "+1/-1", "above_valence_band_eV": null, "below_conduction_band_eV": null}]}, "structure": {"cell": {"a": 7.962, "b": 12.67, "c": 18.559}, "sites": [["Cs", "4a", 0.2442, 0.1844, 0.1565], ["Cs", "4a", 0.249, 0.8787, 0.0499], ["Cd", "4a", 0.0169, 0.9978, 0.3461], ["Sn", "4a", 0.0077, 0.479, 0.6535], ["Sn", "4a", 0.2341, 0.4258, 0.9847], ["Sn", "4a", 0.2393, 0.4433, 0.3231], ["Se", "4a", 0.0088, 0.1163, 0.9499], ["Se", "4a", 0.0151, 0.107, 0.7376], ["Se", "4a", 0.0253, 0.8751, 0.2298], ["Se", "4a", 0.0337, 0.8682, 0.4587], ["Se", "4a", 0.2358, 0.6323, 0.1588], ["Se", "4a", 0.2352, 0.6239, 0.9542], ["Se", "4a", 0.2411, 0.8596, 0.8506], ["Se", "4a", 0.2411, 0.6418, 0.3546]], "relaxed_in": "r²SCAN+rVV10", "starting_structure": "a measured one from the Crystallography Open Database"}, "ground_state": {"method": "r²SCAN+rVV10", "program": "our DFT code", "energy_above_hull_meV_per_atom": 0, "magnetic_order": "none"}, "notes_on_the_results": {"notes": ["VASP then ran HSE06 on two of the defect's structures and on the perfect cell, with the atoms held. Those are the states that were stable in r²SCAN or might become so, and the hybrid hasn't tested any other charge. The valence-band top is the perfect cell's highest level, moved by r²SCAN's step from its k-point to the true top, and the gap of 2.0 eV is HSE06's by our DFT code. These values leave out spin–orbit coupling, which narrows the ground state's gap by 0.08 eV.", "As the Fermi level rises through the gap, the defect's charge seems to go from +1 to −1. (+1/−1) isn't settled: at a charge of 0, the search for a trapped electron found only one that has at most a quarter of its orbital on any one atom, and whose depth this method can't give. Such a carrier can still be a small polaron that one atom shares with its neighbours. By r²SCAN or r²SCAN+rVV10, with the self-interaction taken out, most that we examined had over two thirds of their orbital on seven atoms. Whatever that state's energy, the charges +1 and −1 cross 1.53 eV above the valence-band top and 0.48 eV below the conduction-band bottom, so the donor level is at least that deep. The charge of −1 may not be stable at all, since the state at a charge of 0 may lie lower.", "Counting from the valence-band top, the study from r²SCAN+rVV10's energies, in the same gap, has (+1/−1) unsettled at 1.42 eV. Not all of that study's levels are settled.", "At a charge of +1, it has 4 Se at 2.51 to 2.94 Å, where Sn had 4 Se at 2.49 to 2.57 Å, and lies 0.4 Å off the site, and one Se atom has moved 0.7 Å away from the defect's site, and two Se have formed a bond of 2.56 Å. At a charge of −1, it has 4 Se at 2.62 to 3.01 Å, where Sn had 4 Se at 2.49 to 2.57 Å, and lies 0.4 Å off the site."], "on_the_method": {"known_error": "Twenty donors' levels were 0.13 eV from measured ones on average, but the eight deeper than 0.1 eV were 0.3 off and the worst 1.2."}}, "run_times": {"this_property": ["Our DFT code, r²SCAN single point, 2 runs (56 atoms): 22 s (6 k-points) and 2.6 min (24 k-points) on 16 vCPUs.", "Our DFT code, r²SCAN single point with band energies, 3 runs (56 atoms, 6 k-points): from 2.4 min (bands at 27 k-points) to 6.4 min (bands at 14 k-points) on 16 vCPUs (Intel Xeon), summing to 13 min.", "Our DFT code, HSE06 single point with band energies (56 atoms, 4 k-points, bands at 1 k-point): 24 min on 32 vCPUs (Intel Xeon).", "Our DFT code, r²SCAN single point with band energies (56 atoms, 18 k-points, bands at 4 k-points): 55 s on 16 vCPUs (AMD EPYC).", "Our DFT code, r²SCAN DFPT Γ-point phonons, permittivity and Born charges with their ground state (56 atoms, 12 k-points, 24-point k-mesh for the density and further k-points of its own for the field's response): 31 min on 16 vCPUs (AMD EPYC).", "pydefect, finite-size charge corrections, 20 runs: 2 to 4 s each on 4 vCPUs, summing to 54 s.", "Its runs, timed or not, include those on the perfect crystal, and the semilocal search for the defect's structures."]}}